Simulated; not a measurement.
{"formula": "Ni2AuGe4", "space_group": "R-3m", "property": "phonon-limited electrical resistivity", "method": {"name": "Harmonic phonons and their coupling to the electrons by linear response in r²SCAN, without spin–orbit coupling, and then the Boltzmann equation, whose result our own script scales to the converged plasma energy", "program": "dft", "known_error": "In our tests it gave 0.35 to 1.6 times the measured resistivities of 37 compounds, and typically 0.85 times."}, "notes": ["The mesh of phonons stands for a supercell 12 Å wide. The electrons' smearing of 0.4 eV, with which the phonons were calculated, can hide a weak charge-density wave. For the sums over the Fermi surface, the phonons and their coupling were interpolated onto a much denser mesh.", "The resistivity that is given without an axis is the inverse of the conductivity's mean over directions, the mean free path is a mean too, and the plasma energy a root mean square.", "The wire is a square one along the best of three directions at right angles, whose walls scatter every electron diffusely. Wires in other directions may differ: in our two tests on cubic metals, they gave up to 7% more in NiAl, and about twice as much in ReO₃.", "Spin–orbit coupling is left out, which may matter with Au.", "In our tests on 20 superconductors, λ in r²SCAN was typically 1.5 times the value inferred from experiment."], "caution": "Some of these results are doubtful; see the notes after them.", "values": {"resistivity_300K_microohm_cm": 14, "resistivity_by_axis_300K_microohm_cm": {"a": 11, "c": 27}, "resistivity_rise_300K_percent_per_K": 0.36, "resistivity_77K_microohm_cm": 2.5, "resistivity_of_8nm_wire_along_best_of_three_axes_300K_microohm_cm": 22, "current_weighted_mean_free_path_300K_nm": 9.8, "drude_lifetime_300K_fs": 11, "electronic_thermal_conductivity_by_wiedemann_franz_300K_W_per_m_K": 53, "plasma_energy_eV": 5.8, "plasma_energy_by_axis_eV": {"a": 6.4, "c": 4.1}, "root_mean_square_fermi_speed_1e6_m_per_s": 0.78, "states_of_both_spins_at_fermi_level_per_eV_per_atom": 0.33, "electron_phonon_coupling_lambda": 0.4, "transport_electron_phonon_coupling": 0.41, "phonon_energy_below_which_half_of_the_transport_coupling_lies_meV": 13, "phonon_energy_below_which_half_of_the_resistivity_at_77K_lies_meV": 10}, "structure": {"cell": {"a": 3.897, "c": 25.288}, "sites": [["Ni", "6c", 0, 0, 0.1025], ["Au", "3a", 0, 0, 0], ["Ge", "6c", 0, 0, 0.1984], ["Ge", "6c", 0, 0, 0.395]], "relaxed_in": "r²SCAN", "starting_structure": "a calculated one from the Alexandria database"}, "ground_state": {"method": "r²SCAN", "program": "dft", "energy_above_hull_meV_per_atom": 26, "magnetic_order": "none"}, "notes_on_the_results": {"notes": ["In μΩ cm, the resistivity is 1207 times the transport coupling, λ_tr, over the square of the plasma energy in eV, times 0.97 for how fully 300 K excites the phonons, and times 0.95 for the rest: the current favours the states that scatter least, and the bands change within kT of the Fermi level. The rise with temperature and the value at 77 K are by Ziman's formula, which at 77 K lay 10 to 80% above the full Boltzmann equation in our tests.", "The mean free path isn't scaled to the converged plasma energy, and its convergence with the mesh for the Fermi surface wasn't checked. With an eighth of the points on the mesh for the Fermi surface, the resistivity comes out within 1%, and the wire's differs by under 1%. The full mesh's density of states is within 3% of the converged one. The phonons' own mesh wasn't refined. At q = (0, 0, 1.5) and q = (0.5, 0, 0.5) in the reciprocal axes of the cell that is given, where a distortion would double the primitive cell, the phonons are merely interpolated, so an instability there could be missed."]}, "run_times": {"this_property": ["r²SCAN single point, 2 runs (7 atoms): 7 s (100 k-points) and 15 s (800 k-points) on 4 vCPUs (Intel Xeon).", "r²SCAN relaxation (7 atoms, 432 k-points, 4 steps): 22 s on 4 vCPUs (Intel Xeon).", "r²SCAN relaxation (7 atoms, 800 k-points, 4 steps): 9 s on 16 vCPUs (Intel Xeon).", "r²SCAN DFPT electron–phonon coupling with its ground state, Boltzmann resistivity and Eliashberg equations (7 atoms, 432 k-points, 16-point q-mesh, 8,192-point fine k- and q-mesh): 9.8 min on 60 vCPUs (Intel Xeon).", "Together these used 9.9 vCPU-hours."]}}